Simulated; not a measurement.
{"formula": "Cs4Dy3HoSe8", "space_group": "R-3m", "property": "refractive index and optical absorption", "method": {"name": "r²SCAN+rVV10 by independent particles, moved to HSE06's gap, without excitons, local fields, phonons or spin–orbit coupling", "program": "our DFT code", "known_error": "We have no test with 4f electrons held in the core, and in our tests on 54 other crystals with direct gaps over 1.2 eV, it missed the refractive index measured below the gap by 3% on average."}, "notes": ["The 4f electrons of Dy and Ho are held in the core, so every transition from or to them is missing, and the real crystal can absorb light below these onsets.", "The onsets share the error of HSE06's gap. In our tests on six semiconductors with 4f electrons in the core, HSE06's gap was narrower than the measured one, mostly an edge of absorption, by 0.35 eV on average and by up to 0.6.", "The remaining notes are on the crystal's structure and ground state.", "Dy and Ho are calculated as trivalent, with their 4f electrons held in the core, so those moments and levels are left out. Their PAW files are pslibrary's, regenerated with an added f projector that was set by agreement with VASP.", "The gap in r²SCAN+rVV10 is usually too narrow, but the 4f levels that are left out, above all Pr's and Tb's, can really lie inside a wide gap, and make the real one narrower still."], "values": {"refractive_index_at_long_wavelengths": 2.29, "electronic_permittivity": 5.25, "refractive_index_at_589_nm": 2.44, "refractive_index_at_589_nm_by_polarisation": {"across c": 2.47, "along c": 2.37}, "birefringence_at_long_wavelengths": 0.069, "birefringence_at_589_nm": 0.098, "abbe_number": null, "onset_of_direct_absorption_at_1_per_μm_eV": 3.28, "onset_above_band_gap_eV": 0.72, "onset_of_direct_absorption_at_10_per_μm_eV": 3.37, "direct_absorption_at_589_nm_per_μm": 0, "efficiency_of_an_ideal_solar_cell_0.5_μm_thick_by_direct_absorption_percent": 1.8}, "structure": {"cell": {"a": 8.392, "c": 24.925}, "sites": [["Cs", "3a", 0, 0, 0], ["Cs", "9e", 0.5, 0, 0], ["Dy", "9d", 0.5, 0, 0.5], ["Ho", "3b", 0, 0, 0.5], ["Se", "6c", 0, 0, 0.2289], ["Se", "18h", 0.1662, 0.8338, 0.5621]], "relaxed_in": "r²SCAN+rVV10", "starting_structure": "a calculated one from the Alexandria database"}, "ground_state": {"method": "r²SCAN+rVV10", "program": "our DFT code", "energy_above_hull_meV_per_atom": 3, "magnetic_order_without_4f_moments": "none"}, "notes_on_the_results": {"notes": ["Every transition is moved up by 0.48 eV, which makes the least direct gap 2.56 eV, as in HSE06. That is also its band gap. The calculated cell is nearly 4 copies of a smaller one, whose bands it folds together, so the least direct gap here may be an indirect gap of that smaller cell.", "The transition across r²SCAN+rVV10's least direct gap, at Γ in this cell's folded zone, is forbidden or nearly so: its Kane energy 2|p|²/m is under 0.01 eV. The first transition at that point whose mean Kane energy is 1 eV or more lies 0.75 eV higher.", "Direct absorption that is under 1 per μm, but can still matter in a thick piece, begins at the least direct gap of 2.56 eV.", "The polarisations' onsets lie close together: their spread, from where one reaches 1 per μm to where all do, is 0.02 eV.", "Up to 10 eV, the mean ε₂, smoothed by 0.1 eV, has peaks of 7.0 at 4.1 eV and 8.6 at 7.1 eV.", "The mean index rises by 0.1333 from 656 to 486 nm, for an Abbe number of 10.8, which doesn't count, since the crystal absorbs at or near those wavelengths.", "Sunlight (AM1.5G) offers 5.5 mA/cm² above the band gap of 2.56 eV, of which a film 500 nm thick on a mirror, with no reflection at its front, absorbs 0.9. With only the radiative loss of a perfect absorber with that gap, a film's efficiency would be 1.8%."]}, "run_times": {"this_property": ["Our DFT code, HSE06 single point with band energies (16 atoms, 25 k-points, bands at 2 k-points): 4.5 min on 16 vCPUs (Intel Xeon).", "Our DFT code, r²SCAN+rVV10 single point with independent-particle optics (16 atoms, 50 k-points, 212 bands, k·p interpolation between the k-points): 59 s on 4 vCPUs (AMD EPYC).", "Our DFT code, r²SCAN+rVV10 single point with independent-particle optics (16 atoms, 50 k-points, 1 k-point for the optics, 51 empty bands): 29 s on 4 vCPUs (AMD EPYC).", "Together these used 78 vCPU-minutes."]}}